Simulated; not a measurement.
{"formula": "La3Ag2In", "space_group": "P4/mmm", "property": "Bader charges", "method": {"name": "r²SCAN, with Bader's analysis of the density", "program": "our DFT code", "known_error": "In our tests on over 100 crystals, our DFT code's and VASP's mean charges of an element differed by 0.01 e in the median, and by about 0.3 e at most, in perchlorates, where our DFT code's match a calculation with all the electrons."}, "notes": ["Sites are numbered by element in the order of the structure's list, and are given only where an element's atoms differ by 0.05 e or more.", "A Bader charge is not an oxidation state: in a salt it's usually smaller, and in an alloy it also counts how the atoms share the space.", "Our own script averages the atoms' charges, and gives any maximum of the density on a bond between two like atoms of a non-metal or metalloid to those atoms.", "Electrons between the atoms, as in an electride, count as an atom's unless the density has a maximum there."], "values": {"mean_charges_e": {"La": 1.27, "Ag": -1.29, "In": -1.23}, "charges_of_unlike_sites_e": {"La1": 1.33, "La2": 1.24}, "mean_basin_volumes_Å3": {"La": 25.5, "Ag": 30.7, "In": 35.2}}, "structure": {"cell": {"a": 3.828, "c": 11.806}, "sites": [["La", "1a", 0, 0, 0], ["La", "2g", 0, 0, 0.3235], ["Ag", "2h", 0.5, 0.5, 0.1596], ["In", "1d", 0.5, 0.5, 0.5]], "relaxed_in": "r²SCAN", "starting_structure": "a calculated one from the Alexandria database"}, "ground_state": {"method": "r²SCAN", "program": "our DFT code", "energy_above_hull_meV_per_atom": 17, "magnetic_order": "none"}, "run_times": {"this_property": ["Our DFT code, r²SCAN single point with Bader charges (6 atoms, 486 k-points): 16 s on 4 vCPUs (AMD EPYC)."]}}